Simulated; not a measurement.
{"formula": "AgGaO2", "space_group": "R-3m", "property": "point defect", "of": {"defect": "Sr on Ag's site"}, "method": {"name": "HSE06 supercell at one k-point, with the atoms relaxed from where r²SCAN left them after a search in PBEsol, and corrected for its size, with r²SCAN's changes of energy in a larger supercell of 140 atoms", "program": "VASP 6.6.1, with our DFT code for the band gap and the permittivities, and pydefect 0.10.1 for the correction", "known_error": "Twenty donors' levels were 0.13 eV from measured ones on average, but the eight deeper than 0.1 eV were 0.3 off and the worst 1.2; those tests had no larger supercell and no relaxation in the hybrid."}, "notes": ["Charges from +1 to −1 were calculated, in a supercell of 72 atoms whose images lie 9.7 Å apart. There, at one mean-value k-point, away from Γ, VASP relaxed nine defect structures with PBEsol, and then, with r²SCAN, the best at each charge that the defect held. A relaxation stops, often at its first step in the second functional, once it is predicted to gain under 4 meV more in the first or 8 meV in the second, and that gain is counted. One that runs out of steps may have up to 50 meV left. The size correction (after Kumagai and Oba) uses a static permittivity of 8.3 to 11.8 by axis.", "Only the nearest neighbours are listed, so longer bonds may be left out.", "A shallow level's depth isn't the hybrid's own, since the model takes its mass and permittivity from the study in r²SCAN.", "The remaining notes are on the crystal's structure and ground state.", "r²SCAN puts Cu's and Ag's filled d levels too high, so such a compound's gap is typically 0.8 to 1.5 eV too narrow, and can close."], "caution": "Some of these results are doubtful; see the notes after them.", "values": {"host_band_gap_eV": 2.02, "stable_charges": [1, 0], "further_charges_may_be_stable": true, "transition_levels": [{"charges": "+1/0", "above_valence_band_eV": 1.98, "below_conduction_band_eV": 0.04, "kind": "shallow donor"}]}, "structure": {"cell": {"a": 2.984, "c": 18.626}, "sites": [["Ag", "3a", 0, 0, 0], ["Ga", "3b", 0, 0, 0.5], ["O", "6c", 0, 0, 0.1128]], "relaxed_in": "r²SCAN", "starting_structure": "a calculated one from the Open Quantum Materials Database"}, "ground_state": {"method": "r²SCAN", "program": "our DFT code", "energy_above_hull_meV_per_atom": 0, "magnetic_order": "none"}, "notes_on_the_results": {"notes": ["VASP then relaxed the perfect cell and two of the defect's structures in HSE06, on the same lattice. The perfect cell's atoms hardly moved. The valence-band top is the perfect cell's highest level, moved by r²SCAN's step from its k-point to the true top, and the gap of 2.0 eV is HSE06's by our DFT code.", "With r²SCAN, VASP also relaxed the states that are stable or nearly so in a larger supercell, of 140 atoms whose images lie 12.9 Å apart, and corrected them likewise. That changed their energies by −0.04 eV at +1. HSE06 wasn't run in that cell, and its energies at those charges are given the same changes.", "As the Fermi level rises through the gap, the defect's charge goes from +1 to 0. (+1/0) is shallow: no deeper state of its electron was found, and a hydrogen-like model with a calculated band mass of 0.36 free-electron masses binds it by roughly 0.044 eV. No negative state was found to be stable in the gap.", "Counting from the valence-band top, the study from r²SCAN's energies, in the same gap, has (+1/0) shallow, about 0.044 eV from the conduction-band bottom by a hydrogen-like model.", "At a charge of +1, it has 2 O at 2.26 Å, where Ag had 2 O at 2.10 Å.", "The defect's own relaxation in HSE06 gained 0.01 eV at +1 and 0.01 eV at 0.", "At a charge of −1 the extra electrons spread widely from each of the search's usual starting structures that settled in PBEsol, whose conduction band lies too low. So three distorted starting structures were relaxed again at a k-point where that band lies 0.62 eV higher. None gave a settled structure with those electrons localised in the gap. A DX centre isn't ruled out."]}, "run_times": {"this_property": ["Our DFT code, r²SCAN single point (4 atoms, 256 k-points): 5 s on 4 vCPUs (AMD EPYC).", "Our DFT code, HSE06 single point with band energies (4 atoms, 432 k-points, bands at 1 k-point): 19 s on 16 vCPUs (AMD EPYC).", "Our DFT code, r²SCAN single point with band energies (4 atoms, 400 k-points, bands at 4 k-points): 6 s on 4 vCPUs (AMD EPYC).", "Our DFT code, r²SCAN DFPT Γ-point phonons, permittivity and Born charges with their ground state (4 atoms, 432 k-points, further k-points of its own for the field's response): 28 s on 4 vCPUs (AMD EPYC).", "pydefect, finite-size charge corrections, 10 runs: 2 to 3 s each on 4 vCPUs (Intel Xeon), summing to 21 s.", "Its runs, timed or not, include those on the perfect crystal, and the semilocal search for the defect's structures."]}}